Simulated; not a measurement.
{"formula": "BN", "space_group": "P6_3/mmc", "property": "a dopant's or impurity's charge states, levels and formation energy", "of": {"defect": "interstitial Co"}, "series": ["Guests between the atoms in BN (P6_3/mmc)", "Co between the atoms in different crystals"], "results": {"r²SCAN+rVV10": {"method": {"name": "r²SCAN+rVV10 supercell at one k-point, searched from several starting structures in PBEsol, corrected for its size, and set against HSE06's band edges, with the energies of the states that are stable or nearly so from a larger supercell of 200 atoms", "program": "VASP 6.6.1 for the supercells and the alignment of the band edges, and our DFT code for the host's permittivities, gap in HSE06 and competing phases, with our own scripts for the search, the relaxations and the size correction", "known_error": "As it's run here, against 10 measured levels of interstitials (all in Si or Ge), this method was 0.08 eV off on average, or 7% of the gap (18% at worst), where guessing mid-gap is 27% off. Any that it didn't find in the gap (2) count as at its edge. That passed our mark. The tests of the method as it's run here weren't blind: the calculation, and our rules for which values count, were refined after results on those cases had been seen, though nothing was fitted to them. Formation energies were checked only for 8 interstitial 3d metals in Si, and were 0.43 eV (16%) from measured ones on average, and mostly too low.", "formation_energies": "They are VASP's, all lowered by 0.07 eV, which is our DFT code's difference from it on single points at a charge of +1, each with its own elements. That is because VASP's PAW files here are lighter."}, "values": {"host_band_gap_in_HSE06_eV": 5.51, "stable_charges": [1, 0, -1], "transition_levels": [{"charges": "+1/0", "above_valence_band_eV": 3.98, "below_conduction_band_eV": 1.54}, {"charges": "0/-1", "above_valence_band_eV": 4.31, "below_conduction_band_eV": 1.21}], "formation_energy_with_fermi_level_at_valence_band_top_eV": {"+2": 0.15, "+1": 0.12, "0": 4.1, "-1": 8.4, "-2": 14.79}, "formation_energy_with_fermi_level_in_mid_gap_eV": 2.88, "growth_for_these_energies": {"favours_the_defect": "most", "chemical_potentials_from_elements_at_0_K_eV": {"Co": 0.0}, "in_equilibrium_with": ["elemental Co"]}, "unpaired_electrons": {"+1": 2, "0": 1, "-1": 0}, "capture_of_a_carrier": {"charge_before": 0, "captures": "hole", "zero_phonon_line_eV": 3.98, "relaxation_energy_eV": 0.91, "mean_phonon_energy_meV": 81, "huang_rhys_factor": 11.2, "classical_barrier_to_nonradiative_capture_eV": 2.61, "emission_peak_if_radiative_eV": 3.07, "emission_width_at_300_K_eV": 0.66}, "further_charges_may_be_stable": true}, "bader_charges": {"method": "Bader's partition of r²SCAN+rVV10's density in our DFT code, on VASP's structures and spins, in units of e. They are usually much smaller than formal charges.", "by_the_cell's_charge": {"+1": {"guest": 0.78, "nearest_neighbours": [{"element": "B", "count": 6, "mean_charge": 2.28, "in_the_perfect_crystal": 2.31}, {"element": "N", "count": 6, "mean_charge": -2.29, "in_the_perfect_crystal": -2.31}]}, "0": {"guest": 0.44, "nearest_neighbours": [{"element": "B", "count": 6, "mean_charge": 2.23, "in_the_perfect_crystal": 2.31}, {"element": "N", "count": 5, "mean_charge": -2.3, "in_the_perfect_crystal": -2.31}]}, "−1": {"guest": 0.13, "nearest_neighbours": [{"element": "B", "count": 3, "mean_charge": 2.07, "in_the_perfect_crystal": 2.31}, {"element": "N", "count": 3, "mean_charge": -2.29, "in_the_perfect_crystal": -2.31}]}}}, "second_code": {"method": "Our DFT code repeated the stable states in r²SCAN+rVV10 as single points on VASP's structures and spins, with its own PAW files and its own energies of the elements. It then searched each for a lower electronic state, with the spin free and the atoms held. The structures, the band edges, any change in a larger supercell and any hydrogen-like estimate are taken from the first calculation, so those aren't checked.", "levels_above_valence_band": {"(+1/0)": {"VASP_eV": 3.98, "dft_eV": 4.0, "difference_as_percent_of_the_gap": 0.5}, "(0/−1)": {"VASP_eV": 4.31, "dft_eV": 4.32, "difference_as_percent_of_the_gap": 0.3}}, "formation_energy_from_the_elements_in_mid_gap": {"VASP_eV": 2.94, "dft_eV": 2.88, "difference_as_percent": -2.2}, "search_by_charge": {"+1": "It found no state more than 0.05 eV lower.", "0": "It found no state more than 0.05 eV lower.", "−1": "It found no state more than 0.05 eV lower."}}, "g0w0": {"method": "Our DFT code ran G₀W₀ from r²SCAN, without spin–orbit coupling, on the host's own cell, with a k-mesh of 6×6×2, and on the defect's closed shells, with the supercell's 96 sites and one k-point. A closed shell's quasiparticle gives the level with the atoms held, and our own code corrects that for the cell's size, taking its charge as a point. VASP's energy of the relaxation that follows is added where an electron leaves, and subtracted where one arrives. A level that takes several electrons at once is the mean of its steps. These levels weren't converged in the cell's size or checked against measurements, and a d or f level can depend strongly on the functional from which G₀W₀ starts.", "host's_gap_eV": 6.34, "levels": {"(0/−1)": {"r²SCAN+rVV10's_level_as_percent_of_HSE06's_gap": 78, "G₀W₀'s_level_above_its_valence_band_eV": 4.85, "as_percent_of_its_gap": 77, "steps": [{"from_charge": -1, "to_charge": 0, "G₀W₀'s_level_with_the_atoms_held_eV": 4.24, "r²SCAN+rVV10's_relaxation_energy_eV": 0.62, "change_in_a_larger_supercell_eV": -0.01}]}}}}, "HSE06": {"method": {"name": "HSE06 supercell at one k-point, with the atoms relaxed from where r²SCAN+rVV10 left them after a search in PBEsol, and also from where the other hybrid did, and corrected for its size, with r²SCAN+rVV10's changes of energy in a larger supercell of 200 atoms", "program": "Our DFT code, after the semilocal runs in VASP 6.6.1, with our own scripts for the search, the relaxations and the size correction", "known_error": "As it's run here, against 9 measured levels of interstitials (all in Si or Ge), this method was 0.13 eV off on average, or 12% of the gap (28% at worst), where guessing mid-gap is 26% off. Any that it didn't find in the gap (2) count as at its edge. That missed our pass mark, since it lacked over a fifth of the levels. It gave no value for 1 more. The tests of the method as it's run here weren't blind: the calculation, and our rules for which values count, were refined after results on those cases had been seen, though nothing was fitted to them."}, "values": {"host_band_gap_eV": 5.51, "stable_charges": [2, 1, 0, -1], "transition_levels": [{"charges": "+2/+1", "above_valence_band_eV": 0.22, "below_conduction_band_eV": 5.29}, {"charges": "+1/0", "above_valence_band_eV": 4.31, "below_conduction_band_eV": 1.2}, {"charges": "0/-1", "above_valence_band_eV": 4.82, "below_conduction_band_eV": 0.69}], "capture_of_a_carrier": {"charge_before": 0, "captures": "hole", "zero_phonon_line_eV": 4.31, "relaxation_energy_eV": 0.96, "mean_phonon_energy_meV": 89, "huang_rhys_factor": 10.9, "classical_barrier_to_nonradiative_capture_eV": 2.92, "emission_peak_if_radiative_eV": 3.35, "emission_width_at_300_K_eV": 0.71}}}, "DD-RSH-CAM": {"method": {"name": "DD-RSH-CAM supercell at one k-point, with the atoms relaxed from where r²SCAN+rVV10 left them after a search in PBEsol, and also from where the other hybrid did, and corrected for its size, with r²SCAN+rVV10's changes of energy in a larger supercell of 200 atoms", "program": "Our DFT code, after the semilocal runs in VASP 6.6.1, with our own scripts for the search, the relaxations and the size correction", "known_error": "As it's run here, against 9 measured levels of interstitials (all in Si or Ge), this method was 0.23 eV off on average, or 20% of the gap (54% at worst), and mostly too high, where guessing mid-gap is 26% off. Any that it didn't find in the gap (2) count as at its edge. That missed our pass mark, since it lacked over a fifth of the levels. It gave no value for 1 more. The tests of the method as it's run here weren't blind: the calculation, and our rules for which values count, were refined after results on those cases had been seen, though nothing was fitted to them."}, "values": {"host_band_gap_eV": 6.73, "stable_charges": [2, 1, 0, -1], "transition_levels": [{"charges": "+2/+1", "above_valence_band_eV": 1.88, "below_conduction_band_eV": 4.85}, {"charges": "+1/0", "above_valence_band_eV": 5.84, "below_conduction_band_eV": 0.89}, {"charges": "0/-1", "above_valence_band_eV": 6.42, "below_conduction_band_eV": 0.31}], "capture_of_a_carrier": {"charge_before": 2, "captures": "electron", "zero_phonon_line_eV": 4.85, "relaxation_energy_eV": 0.43, "mean_phonon_energy_meV": 131, "huang_rhys_factor": 3.3, "classical_barrier_to_nonradiative_capture_eV": 11.48, "emission_peak_if_radiative_eV": 4.43, "emission_width_at_300_K_eV": 0.56}}}}, "agreement": "The functionals r²SCAN+rVV10, HSE06 and DD-RSH-CAM agree that this defect can turn positive (a donor level) or negative (an acceptor level), but not on its charges: in r²SCAN+rVV10 it is stable at a charge of +1, 0 and −1; in HSE06 and DD-RSH-CAM at +2, +1, 0 and −1. A level counts here however deep it is, and needn't dope the crystal. Further charges may be stable in r²SCAN+rVV10. Of the levels that can be compared, (+2/+1) differs most: HSE06 and DD-RSH-CAM put it 4% and 28% of the way up their gaps, and differ by 24% of the gap. These results aren't independent: the hybrids start from r²SCAN+rVV10's structures and spins, or from each other's, and try no other charge, and r²SCAN+rVV10 takes HSE06's band edges. At a charge of +2 their spins differ, with a net moment of 1 μB in r²SCAN+rVV10, 3 μB in HSE06 and 3 μB in DD-RSH-CAM.", "formation_energy_from_the_elements_in_mid_gap": {"about": "The guest comes from its element at 0 K, and any atom that it replaces returns to its own, so no compound limits their chemical potentials. The Fermi level is in the middle of HSE06's gap, and each method has its own lowest charge there. The elements have r²SCAN's structures and magnetic orders in each method, but for weak moments and moves worth under 0.05 eV, and any change that r²SCAN found in a larger supercell is added in each. Unless it's noted otherwise, the r²SCAN and rev-vdW-DF2 values are VASP's, shifted by our DFT code's difference from it on single points in r²SCAN. The HSE06 value comes from the same code and supercells as its levels, with no dispersion forces. The rev-vdW-DF2 value comes from single points in VASP on r²SCAN's structures and spins, at each charge within 0.5 eV of the lowest in r²SCAN. HSE06's and rev-vdW-DF2's formation energies haven't been checked against measurements. HSE06's value rests on elemental Co, and a hybrid is poorly suited to a magnetic metal.", "r²SCAN+rVV10": {"program": "VASP, shifted towards our DFT code", "charge": 1, "energy_eV": 2.88}, "HSE06": {"program": "our DFT code", "charge": 1, "energy_eV": 2.2, "by_charge_with_fermi_level_at_valence_band_top_eV": {"+2": -0.78, "+1": -0.55, "0": 3.76, "−1": 8.58}}, "rev-vdW-DF2": {"program": "VASP, shifted towards our DFT code", "charge": 1, "energy_eV": 3.39}, "agreement": {"on_the_sign": "they agree", "spread_eV": 1.19, "spread_as_percent_of_the_mean_size": 42}}, "explaining_quantities": {"about": "These are for the first supercell, and the charges that came out stable, except those whose energy is only an estimate. Each functional relaxes from the last one's structure, and stops once it's predicted to gain under 8 meV more (16 in r²SCAN, after its first step), so distances may be a few hundredths of an Å off its own minimum, or still the last one's. One k-point can split bonds that should be equal, by as much as 6% for a soft centre in a narrow gap, and so a splitting of that size doesn't show a real distortion. A guest's move off its site may be false too. Orbitals are Kohn–Sham ones at the supercell's one k-point, which misses the band edges, and count from that functional's own valence-band top with no correction for the cell's charge, so they aren't transition levels. The nearest atoms needn't all be bonded.", "host_band_edges_on_r²SCAN+rVV10's_structure_with_the_mean_potentials_aligned": {"r²SCAN+rVV10": {"valence_band_top_eV": 0.0, "conduction_band_bottom_eV": 4.76}, "HSE06": {"valence_band_top_eV": -0.55, "conduction_band_bottom_eV": 4.96}}, "host_static_permittivity_in_r²SCAN_principal_values": [3.2, 6.3, 6.3], "r²SCAN+rVV10": {"moments_and_shares": "within VASP's atomic spheres", "by_charge": {"+1": {"nearest_atoms_Å": {"N": [2.24, 2.24, 2.24, 2.24, 2.24, 2.24], "B": [2.29, 2.29, 2.29, 2.29, 2.29, 2.29]}, "largest_move_of_a_host_atom_Å": 0.13, "the_cell's_moment_μB": 2, "moment_on_the_guest_μB": 1.85, "highest_filled_orbital": {"eV": 0.73, "percent_on_the_guest": 89}, "lowest_empty_orbital": {"eV": 4.08, "percent_on_the_guest": 87}}, "0": {"nearest_atoms_Å": {"B": [2.05, 2.13, 2.16, 2.41, 2.45, 2.5], "N": [2.08, 2.17, 2.21, 2.29, 2.5]}, "largest_move_of_a_host_atom_Å": 0.2, "the_cell's_moment_μB": 1, "moment_on_the_guest_μB": 1.1, "highest_filled_orbital": {"eV": 3.18, "percent_on_the_guest": 84}, "lowest_empty_orbital": {"eV": 4.18, "percent_on_the_guest": 77}}, "-1": {"nearest_atoms_Å": {"B": [1.92, 2.04, 2.04], "N": [1.95, 2.16, 2.18]}, "largest_move_of_a_host_atom_Å": 0.3, "the_cell's_moment_μB": 0, "highest_filled_orbital": {"eV": 2.92, "percent_on_the_guest": 94}, "lowest_empty_orbital": {"eV": 5.07, "percent_on_the_guest": 14}}}}, "HSE06": {"moments_and_shares": "Hirshfeld's and Voronoi's, in our DFT code", "by_charge": {"+2": {"nearest_atoms_Å": {"N": [2.21, 2.21, 2.23, 2.23, 2.23, 2.23], "B": [2.34, 2.34, 2.34, 2.34, 2.35, 2.35]}, "largest_move_of_a_host_atom_Å": 0.19, "the_cell's_moment_μB": 3, "moment_on_the_guest_μB": 2.57, "highest_filled_orbital": {"eV": -0.2, "percent_on_the_guest": 0}, "lowest_empty_orbital": {"eV": 2.09, "percent_on_the_guest": 77}}, "+1": {"nearest_atoms_Å": {"N": [2.24, 2.24, 2.24, 2.24, 2.24, 2.24], "B": [2.29, 2.29, 2.29, 2.29, 2.29, 2.29]}, "largest_move_of_a_host_atom_Å": 0.13, "the_cell's_moment_μB": 2, "moment_on_the_guest_μB": 1.84, "highest_filled_orbital": {"eV": 0.34, "percent_on_the_guest": 77}, "lowest_empty_orbital": {"eV": 5.67, "percent_on_the_guest": 4}}, "0": {"nearest_atoms_Å": {"B": [2.04, 2.12, 2.15, 2.4, 2.43, 2.48], "N": [2.08, 2.17, 2.21, 2.3, 2.48]}, "largest_move_of_a_host_atom_Å": 0.18, "the_cell's_moment_μB": 1, "moment_on_the_guest_μB": 1.07, "highest_filled_orbital": {"eV": 2.94, "percent_on_the_guest": 70}, "lowest_empty_orbital": {"eV": 5.63, "percent_on_the_guest": 19}}, "-1": {"nearest_atoms_Å": {"B": [1.89, 2.0, 2.0], "N": [1.92, 2.14, 2.15]}, "largest_move_of_a_host_atom_Å": 0.24, "the_cell's_moment_μB": 0, "highest_filled_orbital": {"eV": 2.71, "percent_on_the_guest": 69}, "lowest_empty_orbital": {"eV": 5.87, "percent_on_the_guest": 4}}}}, "DD-RSH-CAM": {"moments_and_shares": "Hirshfeld's and Voronoi's, in our DFT code", "by_charge": {"+2": {"nearest_atoms_Å": {"N": [2.22, 2.22, 2.23, 2.23, 2.24, 2.24], "B": [2.35, 2.35, 2.35, 2.35, 2.35, 2.35]}, "largest_move_of_a_host_atom_Å": 0.2, "the_cell's_moment_μB": 3, "moment_on_the_guest_μB": 2.73, "highest_filled_orbital": {"eV": -0.2, "percent_on_the_guest": 0}, "lowest_empty_orbital": {"eV": 4.76, "percent_on_the_guest": 55}}, "+1": {"nearest_atoms_Å": {"N": [2.26, 2.26, 2.26, 2.26, 2.26, 2.26], "B": [2.31, 2.31, 2.31, 2.31, 2.31, 2.31]}, "largest_move_of_a_host_atom_Å": 0.15, "the_cell's_moment_μB": 2, "moment_on_the_guest_μB": 1.93, "highest_filled_orbital": {"eV": 0.14, "percent_on_the_guest": 78}, "lowest_empty_orbital": {"eV": 6.92, "percent_on_the_guest": 4}}, "0": {"nearest_atoms_Å": {"B": [2.14, 2.16, 2.26, 2.35, 2.4, 2.57], "N": [2.2, 2.22, 2.29, 2.31, 2.44, 2.59]}, "largest_move_of_a_host_atom_Å": 0.33, "the_cell's_moment_μB": 1, "moment_on_the_guest_μB": 1.73, "highest_filled_orbital": {"eV": 4.3, "percent_on_the_guest": 23}, "lowest_empty_orbital": {"eV": 6.94, "percent_on_the_guest": 10}}, "-1": {"nearest_atoms_Å": {"B": [1.96, 2.06, 2.07], "N": [2.09, 2.25, 2.27]}, "largest_move_of_a_host_atom_Å": 0.26, "the_cell's_moment_μB": 0, "moment_on_the_guest_μB": 1.62, "highest_filled_orbital": {"eV": 4.24, "percent_on_the_guest": 26}, "lowest_empty_orbital": {"eV": 7.02, "percent_on_the_guest": 11}}}}}, "structure": {"host": {"relaxed_in": "r²SCAN+rVV10", "relaxed_by": "our DFT code", "cell": {"a": 2.501, "c": 6.529}, "sites": [["B", "2c", "1/3", "2/3", 0.25], ["N", "2d", "1/3", "2/3", 0.75]], "starting_structure": "a measured one from the Crystallography Open Database"}, "defect_in_r²SCAN+rVV10": {"supercell_vectors_Å": [[3.751, -6.497, 6.529], [-7.502, 0.0, 6.529], [-5.001, -8.662, 0.0]], "the_16_nearest_atoms_from_the_guest_by_charge_Å": {"+1": [["N", 1.25, -0.72, -1.71], ["N", -1.25, 0.72, 1.71], ["N", -1.25, -0.72, -1.72], ["N", 1.25, 0.72, 1.72], ["N", 0.0, -1.44, 1.72], ["N", 0.0, 1.44, -1.72], ["B", 0.0, 1.47, 1.75], ["B", -1.27, -0.74, 1.75], ["B", 1.27, 0.74, -1.75], ["B", 0.0, -1.47, -1.75], ["B", 1.28, -0.74, 1.75], ["B", -1.28, 0.74, -1.76], ["B", 2.51, -1.45, -1.66], ["B", -2.51, 1.45, 1.66], ["B", 0.0, 2.9, -1.66], ["B", 0.0, -2.9, 1.66]], "0": [["B", -0.97, -0.51, 1.74], ["N", -0.96, -0.48, -1.78], ["B", 0.29, -1.23, -1.71], ["B", -0.95, 0.98, -1.68], ["N", -0.95, 0.96, 1.71], ["N", 0.31, -1.2, 1.83], ["N", 1.54, -0.48, -1.64], ["B", 1.56, -0.47, 1.77], ["B", 0.31, 1.7, 1.75], ["B", 1.55, 0.98, -1.69], ["N", 0.31, 1.7, -1.8], ["N", 1.56, 0.98, 1.85], ["B", -2.21, -1.2, -1.67], ["N", -2.23, -1.22, 1.78], ["B", 0.31, -2.65, 1.73], ["N", 0.3, -2.67, -1.71]], "-1": [["B", -0.66, -0.4, 1.76], ["N", -0.62, -0.37, -1.81], ["B", -0.61, 1.09, -1.61], ["B", 0.65, -1.09, -1.6], ["N", -0.61, 1.07, 1.78], ["N", 0.64, -1.08, 1.78], ["B", 0.64, 1.79, 1.64], ["B", 1.89, -0.36, 1.66], ["N", 1.91, -0.36, -1.84], ["N", 0.65, 1.82, -1.86], ["B", -1.86, -1.08, -1.62], ["N", 1.9, 1.08, 1.71], ["B", 1.89, 1.08, -1.81], ["N", -1.91, -1.12, 1.91], ["B", -1.86, 1.79, 1.66], ["B", 0.64, -2.53, 1.68]]}}}, "notes": {"on all the methods": ["Charges from +3 to −3 were calculated, in a supercell of 96 atoms whose images lie 9.9 Å apart. There, at one mean-value k-point, away from Γ, VASP relaxed 69 defect structures with PBEsol, and then, with r²SCAN+rVV10, the best at each charge that the defect held. A relaxation stops, often at its first step in the second functional, once it is predicted to gain under 4 meV more in the first or 8 meV in the second (16 after its first step), and that gain is counted. One that runs out of steps may have up to 50 meV left. The size correction (after Kumagai and Oba) uses a static permittivity of 3.2 to 6.3 by axis. Of the structures in PBEsol, 32 began from random places, at charges of +2, +1, 0 and −1. Where PBEsol left other forms near the best there, the lowest few were relaxed in r²SCAN+rVV10 too. Last, eleven in PBEsol began from the best structure of a nearby charge. That stage found no clearly lower state that is counted. Since the first supercell's size can decide between close structures, one more of them, at a charge of 0, was relaxed in r²SCAN+rVV10 in a larger one too. No clearly lower state came of that.", "Only its likeliest places and some random ones were calculated, so a lower one may have been missed.", "A guest that takes a host atom's site, and leaves that atom between the others, can count as this defect too, but the search often misses such forms. The values aren't compared with those of the two as separate defects, which may cost less.", "Only the nearest neighbours are listed, so longer bonds may be left out.", "Every value leaves out spin–orbit coupling, which in r²SCAN+rVV10 hardly changes the host's gap.", "The host was relaxed with its symmetry kept. On a coarser k-mesh that both codes took, VASP's gap with the supercell's PAW files differs from our DFT code's in HSE06 by −0.008 eV (−0.1%), and in DD-RSH-CAM by −0.008 eV (−0.1%).", "DD-RSH-CAM's share of exact exchange comes from the electronic permittivity in r²SCAN, and wasn't made self-consistent. Fitted to the screening in the random-phase approximation on r²SCAN's bands, its inverse range is 1.42 Å⁻¹.", "The search can still miss a lower structure. In 91 settled defects of a random sample, twelve further random starting structures at each charge that they held lowered the least energy at some Fermi level by over 0.1 eV in 11, in r²SCAN's first supercell. The median of those falls was 0.4 eV (17% of the gap), and the largest 1.9 eV. Counting unstable charges too, 27 of 424 states fell by over 0.1 eV. This record's values include no such further random structures.", "To scale any error here, 0.1 eV is 1.8% of this crystal's gap in HSE06. The tests and other runs of ours that the methods' notes cite mostly used earlier builds of the programs."], "on r²SCAN+rVV10": ["At a charge of +2, HSE06's search found another spin lower, by up to 0.48 eV. That may not have been run or counted in r²SCAN, so its energy there may be too high, and a level wrong or missing.", "Aligned by the mean electrostatic potential, HSE06's valence-band top lies 0.55 eV below r²SCAN+rVV10's, and its conduction-band bottom 0.21 eV above r²SCAN+rVV10's, whose gap is 4.76 eV with the supercell's settings. Unless it is said below, a deep level stays put while those edges move, so its depth changes by that edge's shift.", "With r²SCAN+rVV10, VASP also relaxed the states that are stable or nearly so in a larger supercell, of 200 atoms whose images lie 12.5 Å apart, and corrected them likewise. That changed their energies by 0.00 eV at +2, −0.01 eV at +1, −0.03 eV at 0 and −0.03 eV at −1. The results include those changes, while the structures and the relaxation that follows a capture are the first cell's. Any other charge takes the change of the nearest one that was repeated. Counting from the valence-band top, the first cell alone gave (+1/0) at 3.99 eV; (0/−1) at 4.31 eV.", "At a charge of +1, with two unpaired electrons and 89% of the atoms' spin on one Co, it has 6 N at 2.24 Å and 6 B at 2.29 Å. At a charge of 0, with one unpaired electron and 85% of the atoms' spin on one Co, it has 6 B at 2.05 to 2.50 Å and 5 N at 2.08 to 2.50 Å. At a charge of −1, it has 3 B at 1.92 to 2.04 Å and 3 N at 1.95 to 2.18 Å.", "At a charge of 0 the defect can capture a hole from the valence-band top, which frees 3.98 eV. The atoms then move, by 3.1 amu^½ Å in mass-weighted distance, and give 0.91 eV to phonons, so the emission peaks at 3.07 eV. Of that relaxation, 0.14 eV is the correction for the cell's size, mostly for the ions' polarisation beyond it. The motion and its forces are only those within the cell. By the forces that set off that motion, the phonons' mean energy is 81 meV, and so the Huang–Rhys factor is 11. That makes the band 0.64 eV wide at half its height in the cold, and 0.66 eV at 300 K. The two states' parabolas cross 2.6 eV up, which is the classical barrier to capture without light. Any error in HSE06's gap passes into these energies. Stiff modes rule the phonons' mean energy, so the Huang–Rhys factor is a lower bound. This isn't the light of a transition within Co's own d or f shells, which wasn't calculated. In our tests of an earlier version of this method in GaN, emission peaks were 0.15 to 0.9 eV too low, or 4 to 26% of its gap.", "Each layer's mean position in its plane was held, since in a supercell one defect can make whole layers slide, as it couldn't in a large crystal. Where Co has a partly filled d or f shell, its levels are less sure, since r²SCAN misplaces such a shell.", "With the Fermi level at the valence-band top, the formation energy is 1.15 eV at a charge of +3 and 21.55 eV at −3. By these runs those charges are never stable, and in a larger cell the defect may not keep them.", "The size correction reaches 1.9 eV in the first supercell, so the energy at a charge of +2 is less sure. HSE06 often makes so wide a gap too narrow, by a few tenths of an eV or, in the widest, by over 2 eV, so levels may lie further from one edge or both than is given, and one just inside the true gap may be missed. The edges' error also passes into the formation energies of charged states, and of those with a shallow or localised carrier.", "The chemical potentials rest on energies at 0 K in r²SCAN+rVV10, by our DFT code, of the elements, the host and any competing phases, each relaxed within its symmetry and searched for lower magnetic states in small cells. Those phases were picked from lists of known and predicted crystals by earlier calculations and learned potentials' estimates, so one may have been missed. Unmeasured cells that seem to be only the host with a little of the guest weren't counted."], "on HSE06": ["Our DFT code then relaxed the perfect cell and twelve of the defect's structures in HSE06, on the same lattice but without dispersion forces. The perfect cell's atoms hardly moved. The valence-band top is the perfect cell's highest level, moved by HSE06's step from its k-point to the true top, and the gap of 5.5 eV is HSE06's by our DFT code.", "At each structure's end our DFT code searched for a lower electronic state, with the net spin free. The atoms were held in that search, so it can miss a state that is lower only once they have moved. At a charge of +2 the state that counts is that search's, with three unpaired electrons, and lies 0.48 eV below the state with one unpaired electron from which the search began, which is part of its gain on relaxing.", "At a charge of 0 the defect was also relaxed from the structure and spin that it has in DD-RSH-CAM, which gave no clearly lower state that it holds tightly. At a charge of −1 the defect was also relaxed from the structure and spin that it has in DD-RSH-CAM, which gave no clearly lower state that it holds tightly. At a charge of −2 the defect was also relaxed from the structure and spin that it has in DD-RSH-CAM, which gave no clearly lower state that it holds tightly.", "With r²SCAN+rVV10, VASP also relaxed the states that are stable or nearly so in a larger supercell, of 200 atoms whose images lie 12.5 Å apart, and corrected them likewise. That changed their energies by 0.00 eV at +2, −0.01 eV at +1, −0.03 eV at 0 and −0.03 eV at −1. HSE06 wasn't run in that cell, and its energies at those charges are given the same changes. Any other charge takes the change of the nearest one that was repeated.", "As the Fermi level rises through the gap, the defect's charge goes from +2 to +1, then 0, then −1. (+2/+1) lies 0.22 eV above the valence-band top and 5.29 eV below the conduction-band bottom. (+1/0) lies 4.31 eV above the valence-band top and 1.20 eV below the conduction-band bottom. (0/−1) lies 4.82 eV above the valence-band top and 0.69 eV below the conduction-band bottom.", "Counting from the valence-band top, the study from r²SCAN+rVV10's energies, in the same gap, has (+1/0) at 3.98 eV; (0/−1) at 4.31 eV.", "At a charge of +2, with three unpaired electrons and 86% of the atoms' spin on one Co, it has 6 N at 2.21 to 2.23 Å and 6 B at 2.34 Å. At a charge of +1, with two unpaired electrons and 90% of the atoms' spin on one Co, it has 6 N at 2.24 Å and 6 B at 2.29 Å. At a charge of 0, with one unpaired electron and 87% of the atoms' spin on one Co, it has 6 B at 2.04 to 2.48 Å and 5 N at 2.08 to 2.48 Å. At a charge of −1, it has 3 B at 1.89 to 2.00 Å and 3 N at 1.92 to 2.15 Å.", "The defect's own relaxation in HSE06 gained 0.03 eV at +3, 0.49 eV at +2, 0.00 eV at +1, 0.01 eV at 0, 0.04 eV at −1, 0.03 eV at −2 and 0.03 eV at −3.", "At a charge of 0 the defect can capture a hole from the valence-band top, which frees 4.31 eV. The atoms then move, by 3.0 amu^½ Å in mass-weighted distance, and give 0.96 eV to phonons, so the emission peaks at 3.35 eV. Of that relaxation, 0.14 eV is the correction for the cell's size, mostly for the ions' polarisation beyond it. The motion and its forces are only those within the cell. By the forces that set off that motion, the phonons' mean energy is 89 meV, and so the Huang–Rhys factor is 11. That makes the band 0.69 eV wide at half its height in the cold, and 0.71 eV at 300 K. The two states' parabolas cross 2.9 eV up, which is the classical barrier to capture without light. Any error in HSE06's gap passes into these energies. Stiff modes rule the phonons' mean energy, so the Huang–Rhys factor is a lower bound. This isn't the light of a transition within Co's own d or f shells, which wasn't calculated. This hybrid's light, as it's calculated here, wasn't checked against measurement.", "Each layer's mean position in its plane was held, since in a supercell one defect can make whole layers slide, as it couldn't in a large crystal. Where Co has a partly filled d or f shell, its levels are less sure, since its starting structures and spins come from semilocal functionals, and a hybrid too can misplace such a shell. That near the valence-band top, and at so high a charge, (+2/+1) may not lie in the gap at all, given the error of the correction for the cell's size.", "HSE06 often makes so wide a gap too narrow, by a few tenths of an eV or, in the widest, by over 2 eV, so levels may lie further from one edge or both than is given, and one just inside the true gap may be missed."], "on DD-RSH-CAM": ["Our DFT code then relaxed the perfect cell and eleven of the defect's structures in DD-RSH-CAM, on the same lattice but without dispersion forces. The perfect cell's atoms hardly moved. The valence-band top is the perfect cell's highest level, moved by DD-RSH-CAM's step from its k-point to the true top, and the gap of 6.7 eV is DD-RSH-CAM's by our DFT code. DD-RSH-CAM's share of exact exchange falls from 100% at short range to 26% at long range, which is the inverse of the crystal's electronic permittivity, and is half way between at 0.3 Å.", "At each structure's end our DFT code searched for a lower electronic state, with the net spin free. The atoms were held in that search, so it can miss a state that is lower only once they have moved. At a charge of +3 it found a state 0.84 eV lower, with a net moment of 2.0 μB, which isn't counted, since a carrier is in a band or a wide orbital there, which gains too much by exchange with itself in so small a cell. At a charge of +2 the state that counts is that search's, with three unpaired electrons, and lies 1.25 eV below the state with one unpaired electron from which the search began, which is part of its gain on relaxing. At a charge of −1 the state that counts is that search's, with opposed moments and no net spin, and lies 0.90 eV below the state with no net spin from which the search began, which is part of its gain on relaxing. At a charge of −2 that search, which begins afresh, ended 0.11 eV higher, so it says little of the state that counts. At a charge of −3 the state that counts is that search's, with opposed moments and no net spin, and lies 0.73 eV below the state with two unpaired electrons from which the search began, which is part of its gain on relaxing.", "At a charge of 0 the defect was also relaxed from the structure and spin that it has in HSE06, which gave no clearly lower state that it holds tightly. At a charge of −1 the defect was also relaxed from the structure and spin that it has in HSE06, which gave no clearly lower state that it holds tightly.", "With r²SCAN+rVV10, VASP also relaxed the states that are stable or nearly so in a larger supercell, of 200 atoms whose images lie 12.5 Å apart, and corrected them likewise. That changed their energies by 0.00 eV at +2, −0.01 eV at +1, −0.03 eV at 0 and −0.03 eV at −1. DD-RSH-CAM wasn't run in that cell, and its energies at those charges are given the same changes. Any other charge takes the change of the nearest one that was repeated.", "As the Fermi level rises through the gap, the defect's charge goes from +2 to +1, then 0, then −1. (+2/+1) lies 1.88 eV above the valence-band top and 4.85 eV below the conduction-band bottom. (+1/0) lies 5.84 eV above the valence-band top and 0.89 eV below the conduction-band bottom. (0/−1) lies 6.42 eV above the valence-band top and 0.31 eV below the conduction-band bottom.", "Counting from the valence-band top, the study from r²SCAN+rVV10's energies, in HSE06's gap of 5.5 eV, has (+1/0) at 3.98 eV; (0/−1) at 4.31 eV. That puts (+1/0) 1.54 eV and (0/−1) 1.21 eV below HSE06's conduction-band bottom.", "At a charge of +2, with three unpaired electrons and 91% of the atoms' spin on one Co, it has 6 N at 2.23 Å and 6 B at 2.35 Å. At a charge of +1, with two unpaired electrons and 92% of the atoms' spin on one Co, it has 6 N at 2.26 Å and 6 B at 2.31 Å. At a charge of 0, with one unpaired electron and 68% of the atoms' spin on one Co, it has 6 B at 2.14 to 2.57 Å and 6 N at 2.20 to 2.59 Å. At a charge of −1, it has 3 B at 1.96 to 2.07 Å and 3 N at 2.09 to 2.27 Å.", "The defect's own relaxation in DD-RSH-CAM gained 0.07 eV at +3, 1.34 eV at +2, 0.01 eV at +1, 0.45 eV at 0, 1.05 eV at −1, 0.56 eV at −2 and 1.34 eV at −3.", "At a charge of +2 the defect can capture an electron from the conduction-band bottom, which frees 4.85 eV. The atoms then move, by 0.7 amu^½ Å in mass-weighted distance, and give 0.43 eV to phonons, so the emission peaks at 4.43 eV. Of that relaxation, 0.14 eV is the correction for the cell's size, mostly for the ions' polarisation beyond it. The motion and its forces are only those within the cell. By the forces that set off that motion, the phonons' mean energy is 131 meV, and so the Huang–Rhys factor is 3.3. That makes the band 0.56 eV wide at half its height in the cold, and 0.56 eV at 300 K. The two states' parabolas cross 11.5 eV up, which is the classical barrier to capture without light. Any error in DD-RSH-CAM's gap passes into these energies. Stiff modes rule the phonons' mean energy, so the Huang–Rhys factor is a lower bound. This isn't the light of a transition within Co's own d or f shells, which wasn't calculated. This hybrid's light, as it's calculated here, wasn't checked against measurement.", "Each layer's mean position in its plane was held, since in a supercell one defect can make whole layers slide, as it couldn't in a large crystal. Where Co has a partly filled d or f shell, its levels are less sure, since its starting structures and spins come from semilocal functionals, and a hybrid too can misplace such a shell."]}, "run_times": ["HSE06 single point, with a search for lower states, in our DFT code (96 atoms): 127 s on 8 vCPUs (AMD EPYC).", "HSE06 relaxation, with a search for lower states, in our DFT code (96 atoms): 59 s on 8 vCPUs (AMD EPYC).", "HSE06 band edges of the host in our DFT code (4 atoms): 4 s on 16 vCPUs (AMD EPYC).", "HSE06 relaxation, with a search for lower states, in our DFT code, 12 runs (97 atoms): 15 to 51 s each on one H200.", "DD-RSH-CAM single point, with a search for lower states, in our DFT code (96 atoms): 214 s on 8 vCPUs (AMD EPYC).", "DD-RSH-CAM relaxation, with a search for lower states, in our DFT code (96 atoms): 92 s on 8 vCPUs (AMD EPYC).", "DD-RSH-CAM band edges of the host in our DFT code (4 atoms): 5 s on 16 vCPUs (AMD EPYC).", "DD-RSH-CAM relaxation, with a search for lower states, in our DFT code, 11 runs (97 atoms): 51 to 107 s each on one H200.", "HSE06 single point, with a search for lower states, in our DFT code (97 atoms): 18 s on one H200.", "DD-RSH-CAM single point, with a search for lower states, in our DFT code (97 atoms): 30 s on one H200.", "HSE06 single point of a reference in our DFT code (2 atoms): 349 s on 8 vCPUs (AMD EPYC).", "r²SCAN+rVV10 single point, with a search for lower states, in our DFT code, 4 runs (96 to 97 atoms): 46 to 52 s each on 8 vCPUs (AMD EPYC).", "r²SCAN+rVV10 single point of a reference in our DFT code (2 atoms): 22 s on 8 vCPUs (AMD EPYC).", "G₀W₀ of the host in our DFT code (4 atoms): 4 s on 32 vCPUs (AMD EPYC).", "G₀W₀ of a doped supercell in our DFT code (97 atoms): 40 s on 16 vCPUs (AMD EPYC)."]}